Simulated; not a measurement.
{"series": "Ions by the loss of X from Ta(OH)X, in the gas", "what_changes": "the ligand X", "about": "These values are gathered from the members' own records, and the series may have further members that aren't given here. A pair of members is compared in the methods that have both. The methods disagree on it if two put it in opposite orders, each by more than any stated margin, and it's otherwise too close to tell if one is within that margin. Signs are counted likewise. A percentage is null where the mean size is within the margin. Agreement between methods doesn't show that they're right.", "quantities": [{"quantity": "the threshold at 0 K of dissociative attachment, with the electron on what is lost, in eV", "methods_and_checks": ["A threshold is the least energy that an electron has to bring for the parts at rest, with no barrier or resonance calculated, and a negative one means that the step gives out energy. Single points in PySCF, in a triple-zeta basis with diffuse functions (quadruple zeta for CCSD(T)), on ωB97X-D3(BJ) structures, with a shared spin–orbit shift and, unless the value is vertical, zero-point energy. A member may never have been made. Each ion has the lowest form that any start reached. Other isomers weren't searched for, and may lie lower. Thresholds of attachment aren't checked against measurements."], "members": [{"member": "e⁻ + TaF(OH) → Ta(OH) + F⁻ (X = F)", "note": "The methods disagree on the spin of TaF(OH): the doublet is lower in ωB97M-V, by up to 0.16 eV. The relaxed TaF(OH) is taken as the quartet in every method. In the reference determinant of CCSD(T), Ta(OH) is a mixture of spins (⟨S²⟩ is 2.20, against 2.00 for a pure triplet), which makes CCSD(T) and B2GP-PLYP-D3(BJ) less sure.", "ωB97M-V": 3.2, "PBE0-D3(BJ)": 3.55, "r²SCAN-D4": 3.79, "B2GP-PLYP-D3(BJ)": 3.4, "CCSD(T)": 3.26}, {"member": "e⁻ + TaCl(OH) → Ta(OH) + Cl⁻ (X = Cl)", "note": "The methods disagree on the spin of TaCl(OH): the doublet is lower in ωB97M-V, by up to 0.12 eV. The relaxed TaCl(OH) is taken as the quartet in every method. In the reference determinant of CCSD(T), Ta(OH) is a mixture of spins (⟨S²⟩ is 2.20, against 2.00 for a pure triplet), which makes CCSD(T) and B2GP-PLYP-D3(BJ) less sure.", "ωB97M-V": 1.44, "PBE0-D3(BJ)": 1.81, "r²SCAN-D4": 1.98, "B2GP-PLYP-D3(BJ)": 1.74, "CCSD(T)": 1.53}, {"member": "e⁻ + Ta(OH)2 → Ta(OH) + OH⁻ (X = OH, hydroxo)", "note": "The methods disagree on the spin of Ta(OH)2: the quartet is lower in PBE0-D3(BJ), by up to 0.06 eV. The relaxed Ta(OH)2 is taken as the doublet in every method. In the reference determinant of B2GP-PLYP-D3(BJ), Ta(OH)2 is a mixture of spins (⟨S²⟩ is 1.27, against 0.75 for a pure doublet), which makes B2GP-PLYP-D3(BJ) less sure. Its own record has more doubts.", "ωB97M-V": 4.16, "PBE0-D3(BJ)": 4.21, "r²SCAN-D4": 4.45, "B2GP-PLYP-D3(BJ)": 4.22, "CCSD(T)": 4.04}], "agreement": {"margin": 0.05, "all methods": {"on_each_member's_sign": {"agree": 3, "disagree": 0}, "on_each_pair's_order": {"agree": 3, "disagree": 0}}, "PBE0-D3(BJ) against ωB97M-V": {"on_each_member's_sign": {"agree": 3, "disagree": 0}, "on_each_pair's_order": {"agree": 3, "disagree": 0}, "mean_difference": 0.257, "mean_absolute_difference_as_percent_of_the_mean_size": 8.7, "mean_absolute_difference_in_changes_between_members_as_percent_of_their_mean_size": 11.8}, "r²SCAN-D4 against ωB97M-V": {"on_each_member's_sign": {"agree": 3, "disagree": 0}, "on_each_pair's_order": {"agree": 3, "disagree": 0}, "mean_difference": 0.473, "mean_absolute_difference_as_percent_of_the_mean_size": 16.1, "mean_absolute_difference_in_changes_between_members_as_percent_of_their_mean_size": 11.0}, "B2GP-PLYP-D3(BJ) against ωB97M-V": {"on_each_member's_sign": {"agree": 3, "disagree": 0}, "on_each_pair's_order": {"agree": 3, "disagree": 0}, "mean_difference": 0.187, "mean_absolute_difference_as_percent_of_the_mean_size": 6.4, "mean_absolute_difference_in_changes_between_members_as_percent_of_their_mean_size": 8.8}, "CCSD(T) against ωB97M-V": {"on_each_member's_sign": {"agree": 3, "disagree": 0}, "on_each_pair's_order": {"agree": 3, "disagree": 0}, "mean_difference": 0.01, "mean_absolute_difference_as_percent_of_the_mean_size": 3.1, "mean_absolute_difference_in_changes_between_members_as_percent_of_their_mean_size": 7.7}}}, {"quantity": "the threshold at 0 K of dissociative ionisation, in eV", "methods_and_checks": ["A threshold is the least energy that an electron has to bring for the parts at rest, with no barrier or resonance calculated, and a negative one means that the step gives out energy. Single points in PySCF, in a triple-zeta basis with diffuse functions (quadruple zeta for CCSD(T)), on ωB97X-D3(BJ) structures, with a shared spin–orbit shift and, unless the value is vertical, zero-point energy. A member may never have been made. Each ion has the lowest form that any start reached. Other isomers weren't searched for, and may lie lower. The check that follows covers only the members that are marked as within it. On 16 measured thresholds of dissociative ionisation (of halomethanes, three hydrides and three carbonyls), ωB97M-V is off by a mean of 0.25 eV (2.1%), which passes the limit of 3% that was set beforehand, as do its trends."], "members": [{"member": "e⁻ + TaF(OH) → Ta(OH)⁺ + F + 2 e⁻ (X = F)", "note": "The methods disagree on the spin of TaF(OH): the doublet is lower in ωB97M-V, by up to 0.16 eV. The relaxed TaF(OH) is taken as the quartet in every method. The doublet of Ta(OH)⁺ lies too close to its quartet to be sure of its spin.", "ωB97M-V": 13.48, "PBE0-D3(BJ)": 13.43, "r²SCAN-D4": 13.63, "B2GP-PLYP-D3(BJ)": 13.53, "CCSD(T)": 13.56}, {"member": "e⁻ + TaCl(OH) → Ta(OH)⁺ + Cl + 2 e⁻ (X = Cl)", "note": "The methods disagree on the spin of TaCl(OH): the doublet is lower in ωB97M-V, by up to 0.12 eV. The relaxed TaCl(OH) is taken as the quartet in every method. The doublet of Ta(OH)⁺ lies too close to its quartet to be sure of its spin.", "ωB97M-V": 11.97, "PBE0-D3(BJ)": 11.99, "r²SCAN-D4": 12.1, "B2GP-PLYP-D3(BJ)": 12.03, "CCSD(T)": 12.01}, {"member": "e⁻ + Ta(OH)2 → Ta(OH)⁺ + OH + 2 e⁻ (X = OH, hydroxo)", "note": "The methods disagree on the spin of Ta(OH)2: the quartet is lower in PBE0-D3(BJ), by up to 0.06 eV. The relaxed Ta(OH)2 is taken as the doublet in every method. In the reference determinant of B2GP-PLYP-D3(BJ), Ta(OH)2 is a mixture of spins (⟨S²⟩ is 1.27, against 0.75 for a pure doublet), which makes B2GP-PLYP-D3(BJ) less sure. Its own record has more doubts.", "ωB97M-V": 12.81, "PBE0-D3(BJ)": 12.44, "r²SCAN-D4": 12.61, "B2GP-PLYP-D3(BJ)": 12.73, "CCSD(T)": 12.77}], "agreement": {"margin": 0.05, "all methods": {"on_each_member's_sign": {"agree": 3, "disagree": 0}, "on_each_pair's_order": {"agree": 3, "disagree": 0}}, "PBE0-D3(BJ) against ωB97M-V": {"on_each_member's_sign": {"agree": 3, "disagree": 0}, "on_each_pair's_order": {"agree": 3, "disagree": 0}, "mean_difference": -0.133, "mean_absolute_difference_as_percent_of_the_mean_size": 1.2, "mean_absolute_difference_in_changes_between_members_as_percent_of_their_mean_size": 25.8}, "r²SCAN-D4 against ωB97M-V": {"on_each_member's_sign": {"agree": 3, "disagree": 0}, "on_each_pair's_order": {"agree": 3, "disagree": 0}, "mean_difference": 0.0267, "mean_absolute_difference_as_percent_of_the_mean_size": 1.3, "mean_absolute_difference_in_changes_between_members_as_percent_of_their_mean_size": 23.2}, "B2GP-PLYP-D3(BJ) against ωB97M-V": {"on_each_member's_sign": {"agree": 3, "disagree": 0}, "on_each_pair's_order": {"agree": 3, "disagree": 0}, "mean_difference": 0.01, "mean_absolute_difference_as_percent_of_the_mean_size": 0.5, "mean_absolute_difference_in_changes_between_members_as_percent_of_their_mean_size": 9.3}, "CCSD(T) against ωB97M-V": {"on_each_member's_sign": {"agree": 3, "disagree": 0}, "on_each_pair's_order": {"agree": 3, "disagree": 0}, "mean_difference": 0.0267, "mean_absolute_difference_as_percent_of_the_mean_size": 0.4, "mean_absolute_difference_in_changes_between_members_as_percent_of_their_mean_size": 7.9}}}, {"quantity": "the threshold at 0 K of dissociative attachment, with the electron on what remains, in eV", "methods_and_checks": ["A threshold is the least energy that an electron has to bring for the parts at rest, with no barrier or resonance calculated, and a negative one means that the step gives out energy. Single points in PySCF, in a triple-zeta basis with diffuse functions (quadruple zeta for CCSD(T)), on ωB97X-D3(BJ) structures, with a shared spin–orbit shift and, unless the value is vertical, zero-point energy. A member may never have been made. Each ion has the lowest form that any start reached. Other isomers weren't searched for, and may lie lower. Thresholds of attachment aren't checked against measurements."], "members": [{"member": "e⁻ + TaF(OH) → Ta(OH)⁻ + F (X = F)", "note": "The methods disagree on the spin of TaF(OH): the doublet is lower in ωB97M-V, by up to 0.16 eV. The relaxed TaF(OH) is taken as the quartet in every method.", "ωB97M-V": 6.1, "PBE0-D3(BJ)": 6.18, "r²SCAN-D4": 6.38, "B2GP-PLYP-D3(BJ)": 6.31, "CCSD(T)": 6.12}, {"member": "e⁻ + TaCl(OH) → Ta(OH)⁻ + Cl (X = Cl)", "note": "The methods disagree on the spin of TaCl(OH): the doublet is lower in ωB97M-V, by up to 0.12 eV. The relaxed TaCl(OH) is taken as the quartet in every method.", "ωB97M-V": 4.58, "PBE0-D3(BJ)": 4.74, "r²SCAN-D4": 4.86, "B2GP-PLYP-D3(BJ)": 4.81, "CCSD(T)": 4.57}, {"member": "e⁻ + Ta(OH)2 → Ta(OH)⁻ + OH (X = OH, hydroxo)", "note": "The methods disagree on the spin of Ta(OH)2: the quartet is lower in PBE0-D3(BJ), by up to 0.06 eV. The relaxed Ta(OH)2 is taken as the doublet in every method. In the reference determinant of B2GP-PLYP-D3(BJ), Ta(OH)2 is a mixture of spins (⟨S²⟩ is 1.27, against 0.75 for a pure doublet), which makes B2GP-PLYP-D3(BJ) less sure.", "ωB97M-V": 5.43, "PBE0-D3(BJ)": 5.19, "r²SCAN-D4": 5.37, "B2GP-PLYP-D3(BJ)": 5.51, "CCSD(T)": 5.33}], "agreement": {"margin": 0.05, "all methods": {"on_each_member's_sign": {"agree": 3, "disagree": 0}, "on_each_pair's_order": {"agree": 3, "disagree": 0}}, "PBE0-D3(BJ) against ωB97M-V": {"on_each_member's_sign": {"agree": 3, "disagree": 0}, "on_each_pair's_order": {"agree": 3, "disagree": 0}, "mean_difference": 0.0, "mean_absolute_difference_as_percent_of_the_mean_size": 3.0, "mean_absolute_difference_in_changes_between_members_as_percent_of_their_mean_size": 26.3}, "r²SCAN-D4 against ωB97M-V": {"on_each_member's_sign": {"agree": 3, "disagree": 0}, "on_each_pair's_order": {"agree": 3, "disagree": 0}, "mean_difference": 0.167, "mean_absolute_difference_as_percent_of_the_mean_size": 3.8, "mean_absolute_difference_in_changes_between_members_as_percent_of_their_mean_size": 22.4}, "B2GP-PLYP-D3(BJ) against ωB97M-V": {"on_each_member's_sign": {"agree": 3, "disagree": 0}, "on_each_pair's_order": {"agree": 3, "disagree": 0}, "mean_difference": 0.173, "mean_absolute_difference_as_percent_of_the_mean_size": 3.2, "mean_absolute_difference_in_changes_between_members_as_percent_of_their_mean_size": 9.9}, "CCSD(T) against ωB97M-V": {"on_each_member's_sign": {"agree": 3, "disagree": 0}, "on_each_pair's_order": {"agree": 3, "disagree": 0}, "mean_difference": -0.03, "mean_absolute_difference_as_percent_of_the_mean_size": 0.8, "mean_absolute_difference_in_changes_between_members_as_percent_of_their_mean_size": 7.9}}}]}